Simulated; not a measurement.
{"formula": "Ba2PtZrO6", "space_group": "Fm-3m", "property": "Seebeck coefficient against doping and temperature", "of": {"carriers": "holes"}, "method": {"name": "Boltzmann equation at a constant relaxation time, on HSE06's bands with spin–orbit coupling, as our own script fitted them to its levels and r²SCAN's", "program": "The DFT code and BoltzTraP2 26.3.1", "known_error": "In our only tests with gaps over 1 eV in r²SCAN, on three oxides and TiCoSb, whose gaps reach 2.2 eV, it fell short of all 14 measured coefficients, typically by a third."}, "notes": ["BoltzTraP2 interpolated the bands from 194 k-points that symmetry leaves distinct, and misses further points near the edges by about 1 meV.", "Each mass is that of one parabolic band with as many holes and the same conductivity or Seebeck coefficient.", "While one sign of carrier conducts, the coefficient depends on how the relaxation time changes with energy, and not on its length. The second set of values has scattering in proportion to the density of states, which in doped crystals missed measurements by more, nearly always falling short, and sometimes had the wrong sign.", "Doping only moves the Fermi level in the static crystal's bands, which is crude at 10²¹ per cm³. Phonon drag and polarons are left out, and whether the crystal can be so doped or so heated isn't calculated.", "The remaining notes are on the crystal's structure and ground state.", "In our tests on compounds of Rh, Ir, Pd, Pt or Au with oxygen or a halogen, the gap in r²SCAN was typically 30 to 50% narrower than HSE06's, which may itself be too wide.", "With spin–orbit coupling a gap in r²SCAN is usually too narrow, so it needn't be nearer the real one than the gap without."], "caution": "Some of these results are doubtful; see the notes after them.", "values": {"net_doping_per_cm3": [1e+18, 1e+19, 1e+20, 1e+21], "seebeck_coefficient_microvolt_per_K": {"300 K": [695, 497, 301, 128], "600 K": [776, 578, 380, 188], "900 K": [811, 613, 414, 217]}, "seebeck_coefficient_with_scattering_by_density_of_states_microvolt_per_K": {"300 K": [634, 436, 242, 81], "600 K": [736, 537, 341, 161], "900 K": [791, 593, 396, 206]}, "conductivity_over_relaxation_time_1e18_per_ohm_m_s": {"300 K": [0.011, 0.11, 1.1, 9.9], "600 K": [0.0092, 0.092, 0.91, 8.6], "900 K": [0.0079, 0.079, 0.79, 7.5]}, "fermi_level_below_the_valence_band_top_eV": {"300 K": [-0.15, -0.09, -0.02, 0.06], "600 K": [-0.35, -0.23, -0.11, 0.03], "900 K": [-0.57, -0.39, -0.21, -0.02]}, "conductivity_mass_in_electron_masses": {"300 K": [2.5, 2.5, 2.6, 2.8], "600 K": [3.1, 3.1, 3.1, 3.3], "900 K": [3.5, 3.6, 3.6, 3.8]}, "seebeck_mass_in_electron_masses": {"300 K": [4.8, 4.8, 4.8, 4.9], "600 K": [4.5, 4.5, 4.5, 4.3], "900 K": [3.9, 3.9, 3.9, 3.7]}, "highest_power_factor_over_relaxation_time_1e10_W_per_m_K2_s": {"300 K": 16, "600 K": 30, "900 K": 35}, "doping_at_that_power_factor_per_cm3": {"300 K": 7e+20, "600 K": 1e+21, "900 K": 1e+21}, "seebeck_coefficient_at_that_power_factor_microvolt_per_K": {"300 K": 148, "600 K": 188, "900 K": 217}, "gap_of_these_bands_eV": 3.2}, "structure": {"cell": {"a": 8.211}, "sites": [["Ba", "8c", 0.25, 0.25, 0.25], ["Pt", "4a", 0, 0, 0], ["Zr", "4b", 0.5, 0.5, 0.5], ["O", "24e", 0.2464, 0, 0]], "relaxed_in": "r²SCAN", "starting_structure": "a calculated one from the Alexandria database"}, "ground_state": {"method": "r²SCAN", "program": "dft", "energy_above_hull_meV_per_atom": 0, "magnetic_order": "none"}, "notes_on_the_results": {"notes": ["The bands are r²SCAN's, corrected by a fit to HSE06's own levels at 51 k-points. Near the edges the fit misses a point that is left out of it by about 1 meV, on average.", "The bands have a gap of 3.20 eV, against a gap of 1.89 eV in r²SCAN with spin–orbit coupling.", "Within 0.3 eV of their top, the valence bands have maxima at X (3 valleys). Valleys with a barrier of under 15 meV between them count as one.", "The highest power factor is sought among the dopings of 10¹⁷ to 10²¹ per cm³ that give the coefficient the carriers' own sign, and leave the Fermi level within 0.5 eV of the gap. At 600 and 900 K it is still rising at one of those limits."]}, "run_times": {"this_property": ["r²SCAN+SOC single point with band energies, 4 runs (10 atoms, 4×4×4 k-mesh): from 8 s (bands at 4 k-points) to 12 s (bands at 20 k-points) on 4 vCPUs (AMD EPYC), summing to 37 s.", "r²SCAN+SOC single point with band energies, 2 runs (10 atoms, 4×4×4 k-mesh): 14 s (bands at 108 k-points) and 18 s (bands at 90 k-points) on 16 vCPUs.", "Gaussian-process model of a hybrid's correction to the bands, 3 runs: 1 to 2 s each on 4 vCPUs (Intel Xeon), summing to 4 s.", "HSE06+SOC single point with band energies, 2 runs (10 atoms, 3×3×3 k-mesh, light settings): 38 s (bands at 20 k-points) and 40 s (bands at 27 k-points) on 16 vCPUs (AMD EPYC).", "BoltzTraP2, band interpolation and Boltzmann transport (10 atoms, 6 bands, 194 irreducible k-points): 9 s on 4 vCPUs (Intel Xeon).", "BoltzTraP2, band interpolation and search for valleys (10 atoms, 6 bands, 194 irreducible k-points): 10 s on 4 vCPUs (Intel Xeon).", "Together these used 33 vCPU-minutes."]}}